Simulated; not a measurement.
{"formula": "MnAuSb2", "space_group": "Pm", "property": "relaxed structure and formation energy", "method": {"name": "r²SCAN", "program": "dft", "known_error": "On magnetic metals in our tests, it missed measured formation enthalpies by 0.08 eV per atom and volumes by 2% on average. Its competing phases and elements may have used any of our builds. Put on one zero, their energies agreed within 0.13 meV per atom in nine of ten, but about one magnetic run in fifty ended in another state."}, "notes": ["A learned potential took the relaxation's first steps, and DFT finished it. No distortion of lower symmetry was looked for, except any that an order of spins or orbitals brings, so the crystal may be unstable against one.", "The values with spin–orbit coupling rest on a further run, with no atom moved and the spins started along c. All the others leave it out.", "The hull is built from a list of measured and predicted phases of these elements, in the same method. Most of those were relaxed by a learned potential and then loosely by DFT, which in a few left the potential's cell as it was.", "In our tests the cohesive energies of 22 transition metals missed by 0.4 eV per atom on average, and a compound carries its elements' errors in proportion.", "The states at the Fermi level are averaged over about 0.1 eV.", "A label such as Sb1 counts that element's sites, in the structure's order.", "The formation energy is relative to antiferromagnetic δ-Mn (lower in r²SCAN than its usual form), fcc Au and rhombohedral Sb.", "Our list of phases has no other structure of this formula, so none was compared.", "r²SCAN can give a metal moments that are too large, or that the real one lacks, and can choose the wrong order."], "caution": "Some of these results are doubtful; see the notes after them.", "structure": {"cell": {"a": 4.132, "b": 3.915, "c": 5.598, "beta": 104.08}, "sites": [["Mn", "1a", 0, 0, 0], ["Au", "1b", 0.3232, 0.5, 0.3833], ["Sb", "1a", 0.8514, 0, 0.4739], ["Sb", "1b", 0.4659, 0.5, 0.9068]], "relaxed_in": "r²SCAN", "before_relaxation": {"source": "a calculated one from the Alexandria database", "space_group": "Pm", "cell": {"a": 3.935, "b": 4.136, "c": 5.637, "beta": 109.83}, "sites": [["Mn", "1a", 0, 0, 0], ["Au", "1b", 0.1929, 0.5, 0.3509], ["Sb", "1a", 0.7515, 0, 0.4686], ["Sb", "1b", 0.4462, 0.5, 0.8915]]}}, "values": {"formation_energy_eV_per_atom": -0.058, "energy_above_hull_meV_per_atom": 117, "cohesive_energy_eV_per_atom": 2.99, "band_gap_eV": 0.0, "states_at_fermi_level_per_eV_per_atom": 0.43, "unenhanced_sommerfeld_coefficient_mJ_per_K2_per_mol_of_atoms": 1.01, "density_g_per_cm3": 9.36, "volume_Å3_per_atom": 21.96, "magnetic_order": "ferromagnetic", "kind_of_order_is_decided_in_this_method": true, "net_moment_μB_per_formula_unit": 3.89, "formation_energy_with_spin_orbit_eV_per_atom": -0.06, "band_gap_with_spin_orbit_eV": 0.0, "states_at_fermi_level_with_spin_orbit_per_eV_per_atom": 0.42, "dimensions_of_bonding": 3, "is_polar": true, "nearest_neighbours_Å": {"Au–Sb": 2.85, "Mn–Sb": 2.86}, "neighbours": {"Mn": "6 Sb (2 at 2.86, 2 at 2.88 and 2 at 2.90 Å) and 2 Au at 2.97 Å", "Au": "6 Sb at 2.85 to 2.89 Å and 2 Mn at 2.97 Å", "Sb1": "2 Mn at 2.86 Å and 4 Au (2 at 2.88 and 2 at 2.89 Å)", "Sb2": "2 Au at 2.85 and 2.87 Å and 4 Mn (2 at 2.88 and 2 at 2.90 Å)"}, "shortest_distances_of_other_pairs_Å": {"Sb–Sb": 3.63, "Mn–Mn": 3.92, "Au–Au": 3.92}, "lowest_mixture_of_other_formulas": [{"formula": "Mn2Au3", "space_group": "I4/mmm", "share_of_atoms": 0.417, "formation_energy_eV_per_atom": -0.326, "structure_is_from": "Alexandria"}, {"formula": "Sb", "share_of_atoms": 0.417}, {"formula": "MnSb", "space_group": "P6_3/mmc", "share_of_atoms": 0.167, "formation_energy_eV_per_atom": -0.235, "structure_is_from": "the Materials Project"}], "energy_above_that_mixture_meV_per_atom": 117}, "notes_on_the_results": {"notes": ["The crystal's relaxation moved far from the starting structure."]}, "run_times": {"relaxation_and_ground_state": ["The learned potential PET-OMat, first guess at the structure, which DFT may not use (4 atoms): 13 s on 4 vCPUs (AMD EPYC).", "r²SCAN single point, 9 runs (4 atoms, spin-polarised): from 10 s (120 k-points) to 26 s (576 k-points, light settings) on 4 vCPUs (AMD EPYC), summing to 3.2 min.", "r²SCAN single point, 12 runs (spin-polarised): from 10 s (8 atoms, 245 k-points, light settings) to 26 s (8 atoms, 540 k-points) on 16 vCPUs (AMD EPYC), summing to 3.1 min.", "r²SCAN relaxation, 5 runs (spin-polarised): from 13 s (4 atoms, 420 k-points, 2 steps) to 62 s (4 atoms, 2,304 k-points, 6 steps) on 16 vCPUs (AMD EPYC), summing to 3.0 min.", "r²SCAN single point with band energies (4 atoms, 2,304 k-points, bands at 666 k-points, spin-polarised): 37 s on 16 vCPUs (AMD EPYC).", "r²SCAN single point with density of states (4 atoms, 1,600 k-points, spin-polarised): 32 s on 16 vCPUs (AMD EPYC).", "r²SCAN+SOC single point with density of states (4 atoms, 1,600 k-points): 77 s on 16 vCPUs (AMD EPYC).", "Together these used 2.5 vCPU-hours."]}}